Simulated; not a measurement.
{"formula": "LiH2PO2", "space_group": "C2/m", "property": "phonon spectrum", "method": {"name": "harmonic phonons by finite displacements in r²SCAN+rVV10", "program": "Our DFT code for the forces and phonopy 4.13 for the interpolation, with our own scripts for the force constants and sums", "known_error": "In our tests of r²SCAN, 11 of 136 crystals with a measured structure had an imaginary mode, and in 7 crystals whose lowest mode was at 20i to 73i cm⁻¹, VASP's lay within 9 cm⁻¹ of it."}, "notes": ["The force constants are from frozen waves at 6 distinct wavevectors, on a superlattice that is at least 10 Å across.", "The LO–TO splitting is from Born charges and ε∞ found by perturbation theory in our DFT code with r²SCAN.", "The zone's boundary is listed only where a wave doubles the cell.", "The dispersion's lines are in the reciprocal axes of the conventional cell, and run from Γ up to the wave that doubles the primitive cell. A point with * is interpolated, which is least sure for the lowest branches, and can make a real mode imaginary. At ζ = 0 the longitudinal modes have their shift for that direction.", "A negative frequency is an imaginary one.", "Wavevectors q are in the reciprocal axes of the conventional cell.", "The remaining notes are on the crystal's structure and ground state.", "The gap in r²SCAN+rVV10 is typically 20 to 30% too narrow, by our tests."], "caution": "Some of these results are doubtful; see the notes after them.", "structure": {"cell": {"a": 9.424, "b": 5.246, "c": 6.294, "beta": 110.16}, "sites": [["Li", "4g", 0, 0.2502, 0], ["H", "8j", 0.1462, 0.2115, 0.5696], ["P", "4i", 0.1872, 0, 0.7172], ["O", "4i", 0.0892, 0, 0.8628], ["O", "4i", 0.3567, 0, 0.8311]], "relaxed_in": "r²SCAN+rVV10", "starting_structure": "a measured one from the Crystallography Open Database"}, "values": {"has_imaginary_modes": true, "most_imaginary_frequency_cm-1": -85, "most_imaginary_at": "q = (0, 0, 1/2)", "highest_frequency_cm-1": 2408, "optical_frequencies_at_gamma_cm-1": [-72, 50, 63, 144, 166, 186, 194, 223, 290, 377, 420, 425, 452, 459, 473, 473, 583, 808, 809, 957, 961, 1062, 1087, 1103, 1119, 1152, 1168, 1184, 1191, 2391, 2394, 2394, 2407], "frequencies_at_zone_boundary_cm-1": {"q = (0, 0, 1/2)": [-85, 29, 29, 48, 61, 74, 156, 160, 183, 194, 208, 291, 376, 425, 443, 461, 472, 475, 493, 581, 808, 809, 957, 961, 1087, 1096, 1101, 1120, 1167, 1168, 1186, 1190, 2392, 2394, 2401, 2408], "q = (1, 0, 1/2)": [-57, 7, 58, 65, 112, 123, 125, 147, 160, 223, 227, 266, 376, 402, 425, 429, 441, 479, 551, 598, 801, 816, 941, 977, 1069, 1080, 1108, 1115, 1159, 1159, 1191, 1265, 2382, 2398, 2402, 2404], "q = (1, 0, 0)": [-43, -37, 85, 87, 106, 123, 126, 143, 158, 214, 227, 267, 373, 397, 424, 429, 449, 480, 553, 599, 798, 819, 941, 977, 1070, 1080, 1107, 1115, 1158, 1159, 1188, 1267, 2382, 2399, 2401, 2405], "q = (1/2, 1/2, 1/2)": [-32, 34, 50, 63, 75, 89, 150, 168, 215, 218, 222, 236, 408, 408, 421, 423, 468, 476, 550, 554, 810, 823, 952, 967, 1070, 1074, 1107, 1116, 1152, 1155, 1205, 1206, 2390, 2395, 2405, 2407], "q = (1/2, 1/2, 0)": [-27, 30, 57, 80, 81, 86, 152, 152, 213, 220, 224, 241, 393, 405, 419, 432, 470, 477, 549, 554, 816, 829, 952, 967, 1070, 1074, 1107, 1117, 1152, 1154, 1206, 1206, 2392, 2397, 2404, 2405]}, "dispersion_cm-1": {"(ζ, 0, 0)": {"ζ = 0": [-72, 0, 0, 0, 50, 63, 152, 166, 186, 194, 223, 290, 377, 422, 425, 452, 459, 473, 536, 583, 808, 809, 957, 961, 1066, 1087, 1106, 1119, 1153, 1168, 1191, 1262, 2391, 2394, 2395, 2407], "ζ = 1/2*": [-61, 17, 59, 63, 82, 97, 140, 177, 182, 191, 205, 277, 374, 414, 425, 436, 455, 476, 546, 591, 802, 816, 946, 972, 1071, 1081, 1108, 1116, 1155, 1164, 1190, 1265, 2385, 2397, 2401, 2405], "ζ = 1": [-43, -37, 85, 87, 106, 123, 126, 143, 158, 214, 227, 267, 373, 397, 424, 429, 449, 480, 553, 599, 798, 819, 941, 977, 1070, 1080, 1107, 1115, 1158, 1159, 1188, 1267, 2382, 2399, 2401, 2405]}, "(0, ζ, 0)": {"ζ = 0": [-72, 0, 0, 0, 50, 81, 144, 166, 186, 194, 223, 290, 377, 420, 425, 452, 459, 473, 524, 583, 809, 847, 957, 961, 1062, 1087, 1103, 1119, 1152, 1168, 1184, 1191, 2394, 2394, 2403, 2407], "ζ = 1/6*": [-74, 24, 28, 41, 58, 90, 126, 170, 195, 203, 216, 287, 379, 412, 429, 455, 457, 470, 529, 577, 810, 846, 959, 959, 1062, 1086, 1102, 1120, 1152, 1166, 1184, 1194, 2393, 2395, 2403, 2407], "ζ = 1/2*": [-46, 37, 52, 78, 84, 92, 135, 173, 191, 214, 236, 254, 389, 405, 417, 444, 450, 492, 540, 562, 811, 836, 951, 967, 1064, 1081, 1103, 1120, 1151, 1156, 1184, 1220, 2391, 2399, 2401, 2407], "ζ = 1": [-43, -37, 85, 87, 106, 123, 126, 143, 158, 214, 227, 267, 373, 397, 424, 429, 449, 480, 553, 599, 798, 819, 941, 977, 1070, 1080, 1107, 1115, 1158, 1159, 1188, 1267, 2382, 2399, 2401, 2405]}, "(0, 0, ζ)": {"ζ = 0": [-72, 0, 0, 0, 50, 63, 144, 166, 186, 194, 223, 290, 377, 425, 446, 459, 472, 473, 496, 583, 808, 809, 957, 961, 1087, 1095, 1103, 1119, 1168, 1168, 1185, 1191, 2391, 2394, 2401, 2407], "ζ = 1/4*": [-79, 19, 38, 47, 50, 55, 149, 161, 184, 202, 211, 290, 376, 425, 444, 460, 473, 474, 494, 582, 808, 809, 957, 961, 1087, 1096, 1102, 1120, 1168, 1168, 1186, 1190, 2391, 2394, 2401, 2407], "ζ = 1/2": [-85, 29, 29, 48, 61, 74, 156, 160, 183, 194, 208, 291, 376, 425, 443, 461, 472, 475, 493, 581, 808, 809, 957, 961, 1087, 1096, 1101, 1120, 1167, 1168, 1186, 1190, 2392, 2394, 2401, 2408]}}, "density_of_states": {"bin_width_cm-1": 200, "percent_of_modes": [22, 11, 19, 0, 11, 20, 3, 0, 0, 0, 0, 6, 5], "percent_imaginary": 3.1}, "mean_frequency_cm-1": null, "zero_point_energy_meV_per_atom": null, "vibrational_entropy_J_per_K_mol_atoms": null, "isochoric_heat_capacity_J_per_K_mol_atoms": null}, "ground_state": {"method": "r²SCAN+rVV10", "program": "our DFT code", "energy_above_hull_meV_per_atom": 55, "magnetic_order": "none"}, "notes_on_the_results": {"notes": ["There are imaginary modes at 6 of the 6 wavevectors that were calculated. The lowest calculated mode is 85i cm⁻¹ at q = (0, 0, 1/2). It has 39% of its kinetic energy on P, 39% on H and 19% on O, and moves the atoms mostly along b. H moves furthest. So the crystal would distort at 0 K, unless zero-point motion prevents it. Heat can make such a structure stable, which harmonic phonons can't show.", "The optical frequencies at Γ are without the shift of the longitudinal modes, which takes none above the highest.", "The sums over the modes don't count as values, since they need every mode to be real. With every imaginary mode, which is 3.1% of all, taken as a real one of the same size, the sums over the zone give a mean frequency of 764 cm⁻¹, a zero-point energy of 142.2 meV per atom, and at 298 K an entropy of 16.7 and a heat capacity of 13.1 J/(K·mol of atoms). The lowest gap in the spectrum runs from 291 to 373 cm⁻¹.", "The remaining notes are on the crystal's structure and ground state.", "Its volume ends 5% smaller than in the measured structure from which it began. The calculation leaves out thermal and zero-point expansion."]}, "run_times": {"this_property": ["Our DFT code, r²SCAN+rVV10 single point, 23 runs (12 atoms, 96 k-points): 11 to 14 s each on 4 vCPUs (Intel Xeon), summing to 4.7 min.", "Our DFT code, r²SCAN+rVV10 single point, 69 runs (24 atoms, 48 k-points): 5 to 10 s each on 16 vCPUs (AMD EPYC), summing to 8.9 min.", "Our DFT code, r²SCAN DFPT permittivity and Born charges with their ground state (12 atoms, 72 k-points, further k-points of its own for the field's response): 7 s on 16 vCPUs (AMD EPYC).", "phonopy, phonon spectrum and thermal properties from given force constants (12 atoms): 6 s on 4 vCPUs (AMD EPYC).", "phonopy, phonon density of states from given force constants (12 atoms): 4 s on 4 vCPUs (AMD EPYC).", "phonopy, phonon dispersion from given force constants (12 atoms): 2 s on 4 vCPUs (AMD EPYC).", "Together these used 2.7 vCPU-hours."]}}